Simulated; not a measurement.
{"formula": "Ag7Al3", "space_group": "Pm", "property": "optical response and colour of a metal", "method": {"name": "r²SCAN", "program": "dft", "known_error": "In our tests on 21 metals, its reflectance near 633 nm missed the measured one by 4 percentage points in the median, but by 19 to 28 in copper, TiN and AuAl₂, and in an earlier test by 38 in VN."}, "notes": ["The spectrum is that of independent particles, without local fields or spin–orbit coupling. The free electrons' damping isn't calculated, but taken as 0.1 eV. The transitions between bands are smeared by 0.1 eV, and their lifetimes, which would smooth peaks and dips, are left out.", "A reflectance is a flat surface's at normal incidence, and the colour is that of its mirror reflection in daylight. They and ε are means over polarisations. The film is free-standing and has that mean ε, and the sunlight is AM1.5G. The sphere is far smaller than the wavelength, and a value for a range is a mean over photon energy.", "r²SCAN puts the filled d bands of Ag too high, so any transitions from them begin too low, in a true metal by some tenths of an eV.", "The lowest plasmon is taken as the first energy at which ε₁ rises through zero with an ε₂ under 2, or under 5 if that zero is sharp.", "The remaining notes are on the crystal's structure and ground state.", "The crystal's structure is within 0.1 Å of space group Amm2."], "structure": {"cell": {"a": 4.015, "b": 4.047, "c": 10.428, "beta": 100.92}, "sites": [["Ag", "1a", 0, 0, 0], ["Ag", "1a", 0.1954, 0, 0.3935], ["Ag", "1a", 0.3947, 0, 0.7895], ["Ag", "1a", 0.6009, 0, 0.2025], ["Ag", "1b", 0.2931, 0.5, 0.5852], ["Ag", "1b", 0.4984, 0.5, 0.9968], ["Ag", "1b", 0.8943, 0.5, 0.7884], ["Al", "1a", 0.799, 0, 0.5979], ["Al", "1b", 0.0945, 0.5, 0.1888], ["Al", "1b", 0.6963, 0.5, 0.3943]], "relaxed_in": "r²SCAN", "starting_structure": "a calculated one from the Alexandria database"}, "values": {"unscreened_plasma_energy_of_free_electrons_eV": 6.87, "least_unscreened_plasma_energy_over_polarisations_eV": 6.0, "polarisation_of_plasmon_and_onset": "in the direction in which the crystal conducts best", "lowest_plasmon_eV": null, "interband_onset_eV": null, "reflectance_percent": {"450 nm": 68, "550 nm": 70, "633 nm": 74, "650 nm": 76}, "permittivity_at_633_nm": {"ε1": -16, "ε2": 14}, "interband_ε2": {"0.5 eV": 109, "0.75 eV": 54, "1 eV": 30, "1.25 eV": 26, "1.5 eV": 20, "2 eV": 13, "3 eV": 6.9, "5 eV": 3.4}, "plasmonic_quality_−ε1/ε2_at_633_nm": 1.2, "colour_CIELAB": {"L*": 88, "a*": 1, "b*": 2, "C*": 3}, "sunlight_absorbed_by_an_opaque_piece_percent": 22, "daylight_through_a_10_nm_film_percent": 27, "width_of_hyperbolic_range_eV": 0.0, "absorption_of_a_small_sphere_in_water_um2_per_um3": {"400 to 700 nm": 17, "700 to 1350 nm": 2.5}, "mean_interband_ε2_from_800_to_2500_nm": 41}, "ground_state": {"method": "r²SCAN", "program": "dft", "energy_above_hull_meV_per_atom": 39, "magnetic_order": "none"}, "notes_on_the_results": {"notes": ["The free electrons' plasma energy is 6.87 eV (7.4 along b, 7.1 along a and 6.0 perpendicular to the ab plane). The plasmon is given for light polarised in the direction in which the crystal conducts best. That polarisation's ε₁ first rises through zero at 8.80 eV, but with an ε₂ of 2.0 that is too damped to count as a plasmon. With such a loss a zero counts only if its width is under a fifth of its energy, and this one's width is 7.73 eV. That polarisation has no plasmon up to 21 eV.", "For light polarised in the direction in which the crystal conducts best, the ε₂ of the transitions between bands is already over 1 at 0.3 eV, the lowest energy that is looked at, so no onset is given.", "At 633 nm, depending on the polarisation, the reflectance runs from 72 to 76%, a contrast of 4 points.", "The absorption of a small sphere of it in water has no strong, clear peak between 0.5 and 5 eV, but rises to 143 μm² per μm³ by 5 eV. The sphere's plasmon needs ε₁ near −3.5 and a small ε₂.", "The remaining notes are on the crystal's structure and ground state.", "Another structure of this formula, one from Alexandria in space group C2/m, lies 11 meV per atom below the crystal."]}, "run_times": {"this_property": ["r²SCAN single point with independent-particle optics (10 atoms, 378 k-points, 189-point k-mesh for the optics, 123 bands, k·p interpolation between the k-points): 44 s on 16 vCPUs (AMD EPYC)."]}}